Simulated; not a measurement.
{"formula": "Sr2NiSi3", "space_group": "Fmmm", "property": "orbital make-up of the electronic states", "method": {"name": "r²SCAN, with Löwdin's projections of the states", "program": "our DFT code", "known_error": "In our tests on 61 crystals, our DFT code and VASP agreed within 0.05 eV on a centre and 1 point on a share nine times in ten, but another choice of orbitals often changes a share by 10 to 60% of itself, and typically moves a centre by 0.1 eV, or by 0.3 for an early metal's d and 0.7 for a metal's p."}, "notes": ["Our DFT code projects the states on free atoms' orbitals, made orthogonal by Löwdin's method, and our own script averages over energy, so counts and shares are approximate.", "A shell's centre is the mean energy of the middle 80% of its filled states, over all its element's atoms, and its marks are the means around their 10% and 90% points. Its count includes its share of the bonds, so a formally empty shell has one too.", "Energies are from the Fermi level, and states are counted down to −12 eV, or −17 for Si 3p. A shell may have gaps between its marks, so its centre is a mean and needn't be a level. Weight in a distant band can pull a mark far out, and the centre too.", "Densities of states are of both spins, and are converged to about 5%, except beside narrow peaks and in dips. Those at the Fermi level are averaged over about 0.1 eV, so beside a steep edge they take in its tail.", "The rest of the states lies in shells that aren't named, such as most elements' outer s, or in no orbital, as between the atoms. Most metals' empty p shells aren't projected on, so their neighbours' counts and shares take in part of that weight.", "The empty d shell of Sr is projected on for the shares, and not for the counts.", "The d shell of Sr is wide enough to take in part of the neighbours' states, so its weight at the Fermi level can be too high."], "values": {"filled_shells": {"Ni 3d": {"electrons_per_atom": 9.0, "centre_eV": -1.64, "lower_mark_eV": -2.8, "upper_mark_eV": -0.8}, "Si 3p": {"electrons_per_atom": 3.4, "centre_eV": -2.6, "lower_mark_eV": -6.2, "upper_mark_eV": -0.6}}, "states_at_the_fermi_level_per_eV_per_atom": 0.4, "mean_states_per_eV_per_atom_in_ranges_from_the_fermi_level": {"−1.5 to 0 eV": 0.91, "−0.3 to 0 eV": 0.48, "0 to 0.3 eV": 0.43, "0 to 1.5 eV": 0.32}, "shares_at_the_fermi_level_percent": {"Si 3p": 42, "Sr 4d": 27, "Ni 3d": 23, "the rest": 8}, "states_at_the_fermi_level_per_eV_per_atom_of_its_element": {"Sr 4d": 0.32, "Ni 3d": 0.56, "Si 3p": 0.34}}, "structure": {"cell": {"a": 8.104, "b": 9.363, "c": 14.048}, "sites": [["Sr", "8f", 0.25, 0.25, 0.25], ["Sr", "8h", 0, 0.2485, 0], ["Ni", "8i", 0, 0, 0.3331], ["Si", "8i", 0, 0, 0.1721], ["Si", "16n", 0.2411, 0, 0.4139]], "relaxed_in": "r²SCAN", "starting_structure": "a calculated one from the Alexandria database"}, "ground_state": {"method": "r²SCAN", "program": "our DFT code", "energy_above_hull_meV_per_atom": 5, "magnetic_order": "none"}, "notes_on_the_results": {"notes": ["Within 1.5 eV of the Fermi level the density of states, per eV and atom and averaged over about 0.1 eV, is highest (1.85) at −1.45 eV. It stays above half of that from −1.58 to −1.23 eV, which reaches beyond those 1.5 eV. Within 1.5 eV of the Fermi level it is lowest (0.16) at +0.55 eV."]}, "run_times": {"this_property": ["Our DFT code, r²SCAN single point with density of states, 2 runs (12 atoms, 7×7×7 k-mesh, 12×12×12 k-mesh for the density of states): 42 to 56 s each on 16 vCPUs (AMD EPYC).", "Of these, the runs added for the analysis of the shells (methods run: r²SCAN) used 11 vCPU-minutes.", "Of these, the runs added for the analysis of the Fermi level (methods run: r²SCAN) used 15 vCPU-minutes.", "A calculation may also rest on runs that weren't added for it."]}}